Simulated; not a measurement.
{"film": "amorphous In–Ga–Zn oxide (In:Ga:Zn = 3:1:1)", "defect": "an oxygen vacancy", "series": "Oxygen vacancies in amorphous In–Ga–Zn oxide (In:Ga:Zn = 3:1:1), from site to site", "method": "Plane-wave PAW DFT in our DFT code, at the one k-point (¼, ¼, ¼) and at the film's own fixed lattice. r²SCAN found the structures, with the middle of a smooth cutoff at 330 eV in the searches and then at 540 eV. HSE06, DD-PBE0 and HISS are single points at those structures, at 510 eV. DD-PBE0 has 1/ε∞ = 0.26 of exact exchange, by the film's calculated ε∞, and HISS is a double range-separated hybrid. An even number of electrons was relaxed without spin, and then tested for a lower magnetic state in r²SCAN, but in the hybrids only at saddles with a narrow gap. \"HSE06, relaxed\" is no single point, but has each structure converged again in HSE06. At each charge DFT relaxed starting structures about the site, and for a full shell that stayed there a learned potential proposed more. The lowest form at the site was taken, which needn't be the lowest in the cell. Where hops were searched, it then settled, step by step, into any lower minimum that it reaches with its electrons kept, either over less than 0.2 eV or, if that minimum is no hop away, by a way no higher than its lowest hop. Values are for the settled form unless they say otherwise. A vacancy lies at that O site of the perfect film which is left over when all O are matched to those by the least movement, so it can move while trapped electrons stay on some of the same metals. An ionised one often settles at another site, and its main level then includes that move. Annealing, which wasn't done, would let an ionised one find lower sites and the glass close up further about it, and so raise its levels. A formation energy has the Fermi level at the conduction edge, counts O from ½O₂ and H from ½H₂ at rest, and has Kumagai and Oba's correction for a charge's images. A level (q/q′) is the Fermi level at which those charges tie. Levels are counted from the same method's conduction edge in the perfect cell, with its atoms at rest, so a negative one is in the gap and a positive one in the band. That edge is at Γ, from a 2×2×2 mesh. Electrons that spread over more than a quarter of the atoms are the band's, and give no value. Atoms' shares and charges, lengths and harmonic wavenumbers are r²SCAN's. A free energy adds the ideal gas and three modes for each atom that comes or goes, and no other change in the film's vibrations or edges. To see whether the glass itself had relaxed, each full shell's form was undone, with any missing O put back in the best of up to 25 holes. A form one hop away wasn't, and may include such a gain. It's the end of one of the lowest few hops, and others may end lower. In, Ga and Zn count as bonded to O within 2.65, 2.35 and 2.5 Å, and to H within 2.45, 2.2 and 2.25. A bond to O is broken or made if it passes that by 0.15 Å on both sides. Coordinates are in Å from the O, the vacant site, the H or the middle of two H.", "film's_making": "The film is modelled by 8 cubic, periodic and stoichiometric cells of 168 atoms, with no surface and no hydrogen of their own. A learned potential cooled each from a melt, at 10 K/ps from 1,900 to 700 K, at no pressure. r²SCAN relaxed the cells to zero pressure, though a cube keeps a shear stress of about 1 GPa, and aged them: it put a vacancy (neutral, and +2) or a proton at each O, or a hydride beside each metal atom, relaxed, undid that and relaxed again, and kept any form that was over 0.04 eV lower with no O–O or metal–metal bond. A wider search can still find lower ones. A sputtered or ALD film isn't made so, and its structure may differ.", "known_errors": "At 34 sites r²SCAN's search was repeated with twice the effort and another seed. Of their 60 forms, 49 kept their energy within 0.05 eV. Seven came out lower, by up to 0.4 eV (about 30% of r²SCAN's gap), and four higher, by up to 0.75. Forms in five compositions were relaxed again in cells eight times as large, in r²SCAN at the lower cutoff and with no new search. Some bare vacancies then gave their electrons to the band, and fell by 0.4 to 1.5 eV (30% of r²SCAN's gap or more), so the small cell can hold forms that a film wouldn't. They were all three neutral ones whose filled level lay within 0.3 eV of the conduction edge, three of 13 from there to 0.7, and seven of nine at +1 within 0.6, but none of 13 deeper forms. With electrons kept at the defect, 39 levels moved by 0.05 eV (root mean square; 4% of that gap), and 81 formation energies by 0.06, but 20 others, in which more than five atoms move over 0.5 Å, by 0.18 (15%). At the same structures, 16 r²SCAN levels differed in VASP by 0.04 eV, and 40 formation energies by 0.07 (root mean squares; 3 and 5% of the gap). From each method's conduction edge, 29 levels lay on average 0.57 eV higher in r²SCAN than in the RPA with G₀W₀'s edge, and 0.40 higher in HSE06 (19 and 14% of G₀W₀'s gap). DD-PBE0's and HISS's differed from the RPA's by 2 and 5% of it (root mean squares), though their gaps are 17% wider. Where the ionised vacancy barely stays at its site, how far it settles depends on the search. ", "lab_check": "We found no measured thermodynamic level or formation energy of this defect in an amorphous film, so those and their trends with composition are unchecked. In crystalline ZnO, each method makes the vacancy deep, with no stable +1 charge, as is observed. Its filled level's depth there was 32% (1.0 eV) less than its absorption peak's energy in HSE06, which misses our bar of 0.8 eV, and 9 to 11% less in DD-PBE0 and HISS. With no bar set, 53 neutral vacancies' filled levels in amorphous InGaZnO₄ were compared with the mean optical depths of states in two sorts of transistor, which were put down to vacancies only by comparison with DFT. On average HSE06's were 17 and 31% too shallow, DD-PBE0's 36 and 13% too deep, and HISS's within 15%. HSE06's gap of amorphous InGaZnO₄ is 21% under measured ones, and DD-PBE0's and HISS's are 8 to 9% over.", "cell": {"atoms": "In42 Ga14 Zn14 O98", "side_Å": 13.01, "film's_density_g/cm³": 6.27}, "site": "cell 4, site 160 (In3Ga), an O that was chosen at random, apart from its cell's others", "that_O_in_the_perfect_film": {"its_metals_(and_how_many_O_each_has)": "Ga at 2.00 Å (5 O), In at 2.19 Å (6 O), In at 2.32 Å (6 O), In at 2.34 Å (6 O)", "Bader_charge_e": -1.32, "electron's_potential_energy_over_the_mean_at_O_eV": 0.06, "atoms_within_3.5_Å_xyz": "O 0.00 0.00 0.00; Ga -0.51 -0.43 1.89; In 1.53 -1.57 0.05; In -1.84 -1.28 -0.59; In 0.55 2.14 0.79; O 1.40 -0.94 2.10; O -0.65 -2.57 0.77; In -0.71 1.44 -2.27; O -2.36 -0.64 1.39; O -0.12 1.27 2.60; O 1.79 2.13 -0.91; O -2.49 0.48 -1.48; O -1.20 2.64 -0.53; O 1.40 -2.44 -1.85; O -0.47 -0.28 -3.41"}, "cell's_gap_eV": {"r²SCAN": 1.3, "HSE06": 2.39, "DD-PBE0": 3.17, "HISS": 3.3, "HSE06, relaxed": 2.48}, "calculated_static_permittivity_in_the_correction": 13.9, "charges": [{"charge": "+2", "starting_structures": "24, of which 15 went to another place or bonding", "has_settled_at_another_O_site": {"its_metals_(and_how_many_O_each_has)": "In at 2.16 Å (5 O), In at 2.22 Å (6 O), In at 2.25 Å (6 O), In at 2.50 Å (6 O)", "Bader_charge_e": -1.3, "electron's_potential_energy_over_the_mean_at_O_eV": 0.32}, "from_the_chosen_site_Å": 2.76, "film's_change": {"furthest_move": "O by 2.42 Å", "move_over_0.5_Å": "1 O", "bonds_broken": "2 In–O", "bonds_made": "1 In–O and 1 Ga–O"}, "atoms_within_3.5_Å_xyz": "In -0.21 -2.09 -1.06; O -0.73 -0.42 -2.20; Ga 0.08 2.15 1.02; O 0.52 2.19 -0.85; O -1.76 1.81 0.49; O -0.38 0.85 2.40; O -1.35 -2.14 0.62; In -1.41 1.56 -1.60; In 2.32 1.05 -0.79; In -1.89 -0.42 1.83; O 2.00 1.62 1.27; O 1.38 -1.61 2.04; O 3.28 -0.74 -0.13; O 2.10 0.08 -2.63; In 1.69 0.34 2.91", "formation_energy_eV": {"r²SCAN": 2.51, "HSE06": 2.59, "DD-PBE0": 3.3, "HISS": 3.61}, "of_which_the_images'_correction_in_r²SCAN_eV": 0.4, "formation_energy_at_the_chosen_site,_before_it_settles_eV": {"r²SCAN": 3.39, "HSE06": 3.48, "DD-PBE0": 4.2, "HISS": 4.61, "HSE06, relaxed": 3.55}}, {"charge": "+1", "starting_structures": "3, of which 3 gave electrons to the conduction band", "no_form": "r²SCAN found none here, and the hybrids weren't tried."}, {"charge": "0", "starting_structures": "78, of which 63 gave electrons to the conduction band and 8 went to another place or bonding", "trapped_electrons": {"of_the_highest_filled_level": "In with 5 O has 15% (and gains 0.50 e), In with 5 O has 11% (and gains 0.37 e)", "closest_of_those_metals": "In–In at 3.45 Å, against 4.41 in the perfect film"}, "film's_change": {"furthest_move": "In by 0.88 Å", "move_over_0.5_Å": "1 In and 1 O", "bonds_broken": "1 In–O", "bonds_made": "1 In–O, 1 Ga–O and 1 Zn–O"}, "atoms_within_3.5_Å_xyz": "In -0.11 0.92 -1.84; In 1.46 -1.56 -0.03; Ga -0.59 -0.33 2.09; In -1.91 -1.42 -0.58; O 1.25 -0.84 1.99; In 0.62 2.40 0.92; O -2.26 -0.48 1.31; O -2.25 0.41 -1.50; O -0.70 -2.58 0.77; O -1.08 2.55 -0.47; O 1.77 2.07 -0.81; O -0.11 1.38 2.60; Ga -2.85 1.79 -0.49; O 1.41 -2.51 -1.90", "trapped_electrons'_Kohn–Sham_level_eV": {"r²SCAN": -0.21, "HSE06": -0.59, "DD-PBE0": -1.27, "HISS": -0.94, "HSE06, relaxed": -0.96}, "formation_energy_eV": {"r²SCAN": 4.45, "HSE06": 4.23, "DD-PBE0": 4.29, "HISS": 4.83, "HSE06, relaxed": 4.2}}], "level_(+2/0)_from_the_conduction_edge_eV": {"r²SCAN": 0.97, "HSE06": 0.82, "DD-PBE0": 0.49, "HISS": 0.61}, "stable_charge_at_the_conduction_edge,_before_any_hop": {"r²SCAN": "+2", "HSE06": "+2", "DD-PBE0": "+2", "HISS": "+2"}, "those_methods_agree_on_it": true, "levels_with_every_charge_at_the_chosen_site_eV": {"(+2/0)": {"r²SCAN": 0.53, "HSE06": 0.37, "DD-PBE0": 0.05, "HISS": 0.11, "HSE06, relaxed": 0.32}}, "notes": ["At charge +2, relaxing in HSE06 led to another structure, with a move of 0.5 Å, so that has no value.", "At charge 0, in r²SCAN, the highest filled level lies over the conduction edge or within 0.3 eV of it, so in a larger cell the band may take its electrons.", "At charge 0, r²SCAN's search found a way under 0.2 eV high on which it gives electrons to the conduction band.", "At charge 0, the first starts gave no form, so further ones moved metals or an O by 1 to 3 Å, and how fast this one arises is unknown.", "At charge 0, a start in which the vacancy went to another site lay 1.1 eV lower in the search."], "note_on_the_runs": "A run of rough relaxations has up to four, with the time of all and the steps of the longest.", "run_times": ["rough r²SCAN relaxations of a search, in our DFT code, 23 runs (167 to 168 atoms): 61 to 717 s each on 8 vCPUs (AMD EPYC, Intel Xeon).", "relaxations with a learned potential, and not DFT, 2 runs (167 atoms): 5 to 9 s each on one shared H100.", "rough r²SCAN relaxations of a search, in our DFT code, 17 runs (167 to 168 atoms): 100 to 1,976 s each on 4 vCPUs (AMD EPYC, AMD EPYC 9755, Intel Xeon).", "r²SCAN relaxation and single point, in our DFT code, 3 runs (167 atoms): 178 to 328 s each on 8 vCPUs (AMD EPYC, AMD EPYC 9755, Intel Xeon).", "single points in HSE06, DD-PBE0, HISS, with the search for lower states, in our DFT code, 3 runs (167 to 168 atoms): 37 to 46 s each on one H200.", "HSE06 relaxation and single point, in our DFT code, 3 runs (167 to 168 atoms): 21 to 28 s each on one H200.", "single points in HSE06, DD-PBE0, HISS, with the search for lower states, in our DFT code (167 atoms): 71 s on one H100.", "HSE06 relaxation and single point, in our DFT code (167 atoms): 23 s on one H100.", "the molecule O₂ in each method, in our DFT code (2 atoms): 46 s on one H200.", "r²SCAN force constants by finite differences, in our DFT code (168 atoms): 176 s on 8 vCPUs (AMD EPYC).", "rough r²SCAN relaxations of a search, in our DFT code (168 atoms): 7 s on one H200.", "r²SCAN relaxation and single point, in our DFT code (168 atoms): 14 s on one H200.", "single points in r²SCAN, HSE06, DD-PBE0, HISS, with the search for lower states, in our DFT code (168 atoms): 146 s on one H200.", "single points in HSE06, with the search for lower states, in our DFT code (168 atoms): 36 s on one H200."]}